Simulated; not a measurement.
{"formula": "SnO2", "space_group": "P4_2/mnm", "property": "point defect", "of": {"defect": "Hf on Sn's site"}, "method": {"name": "HSE06 supercell at one k-point, with the atoms relaxed from where r²SCAN left them after a search in PBEsol, and corrected for its size, with r²SCAN's changes of energy in a larger supercell of 144 atoms", "program": "VASP 6.6.1, with our DFT code for the band gap and the permittivities, and pydefect 0.10.1 for the correction", "known_error": "This sort of defect wasn't checked systematically, but donors' levels deeper than 0.1 eV were 0.3 eV from measured ones on average, and anion vacancies' 0.5 eV; those tests had no larger supercell and no relaxation in the hybrid."}, "notes": ["Charges from +2 to −2 were calculated, in a supercell of 72 atoms whose images lie 9.5 Å apart. There, at one mean-value k-point, away from Γ, VASP relaxed 17 defect structures with PBEsol, and then, with r²SCAN, the best at each charge that the defect held. A relaxation stops, often at its first step in the second functional, once it is predicted to gain under 4 meV more in the first or 8 meV in the second, and that gain is counted. One that runs out of steps may have up to 50 meV left. The size correction (after Kumagai and Oba) uses a static permittivity of 9.6 to 11.9 by axis.", "Where Hf has a partly filled d or f shell, its levels are less sure, since its starting structures and spins are r²SCAN's, and a hybrid too can misplace such a shell.", "An electron that might trap itself beside it wasn't sought. Only the nearest neighbours are listed, so longer bonds may be left out.", "The remaining notes are on the crystal's structure and ground state.", "The gap of an oxide of Zn, Cd, In or tetravalent Sn in r²SCAN is often half the real one."], "caution": "Some of these results are doubtful; see the notes after them.", "structure": {"cell": {"a": 4.76, "c": 3.201}, "sites": [["Sn", "2a", 0, 0, 0], ["O", "4f", 0.3059, 0.3059, 0]], "relaxed_in": "r²SCAN", "starting_structure": "a measured one from the Crystallography Open Database"}, "values": {"host_band_gap_eV": 2.84, "stable_charges": [0], "further_charges_may_be_stable": true, "transition_levels": []}, "ground_state": {"method": "r²SCAN", "program": "our DFT code", "energy_above_hull_meV_per_atom": 0, "magnetic_order": "none"}, "notes_on_the_results": {"notes": ["VASP then relaxed the perfect cell and three of the defect's structures in HSE06, on the same lattice. The perfect cell's atoms hardly moved. The valence-band top is the perfect cell's highest level, moved by r²SCAN's step from its k-point to the true top, and the gap of 2.8 eV is HSE06's by our DFT code. These values leave out spin–orbit coupling, which hardly changes the ground state's gap.", "The study in r²SCAN has these doubts. A hole traps itself beside it by 0.23 eV, and in the perfect crystal by 0.19 eV, so the defect hardly binds it, and the energy and levels at a charge of +1 aren't counted. The hybrid started only from its structures, so a level beside a charge of +1 isn't settled here either.", "With r²SCAN, VASP also relaxed the states that are stable or nearly so in a larger supercell, of 144 atoms whose images lie 13.5 Å apart, and corrected them likewise. That changed their energies by +0.01 eV at +1 and 0.00 eV at 0. HSE06 wasn't run in that cell, and its energies at those charges are given the same changes.", "The defect is neutral at every Fermi level, with no level found in the gap. No positive state was found to be stable in the gap (though the crossing (+1/0) lies only 0.05 eV inside the valence band). No negative state was found to be stable in the gap.", "Counting from the valence-band top, the study from r²SCAN's energies, in the same gap, has (+1/0) at 0.23 eV. That study's energy at a charge of +1 isn't plain r²SCAN's, whose self-interaction tends to spread a carrier. The trapped hole's energy is taken from its orbital, as calculated in the same structure without that carrier. Not all of that study's levels are settled.", "At a charge of 0, it has 6 O at 2.08 Å, where Sn had 6 O at 2.06 Å.", "At a charge of +2 it can rearrange, but the best such structure that was found misses being stable by 0.30 eV where it comes nearest: it has 6 O at 1.95 to 2.21 Å, where Sn had 6 O at 2.06 Å, and lies 0.3 Å off the site, and one O atom has moved 1.1 Å off its site.", "The defect's own relaxation in HSE06 gained 0.04 eV at +2, 0.02 eV at +1 and 0.00 eV at 0.", "HSE06 often makes so wide a gap too narrow, by a few tenths of an eV or, in the widest, by over 2 eV, so levels may lie further from one edge or both than is given, and one just inside the true gap may be missed."]}, "run_times": {"this_property": ["Our DFT code, r²SCAN single point (6 atoms, 175 k-points): 2 s on 4 vCPUs (AMD EPYC).", "Our DFT code, HSE06 single point (6 atoms, 175 k-points): 9 s on 16 vCPUs (AMD EPYC).", "Our DFT code, r²SCAN single point with band energies (6 atoms, 250 k-points, bands at 4 k-points): 5 s on 4 vCPUs (AMD EPYC).", "Our DFT code, r²SCAN DFPT Γ-point phonons, permittivity and Born charges with their ground state (6 atoms, 192 k-points, further k-points of its own for the field's response): 4 s on one H100 GPU.", "pydefect, finite-size charge corrections, 22 runs: 2 to 6 s each on 4 vCPUs, summing to 52 s.", "Its runs, timed or not, include those on the perfect crystal, and the semilocal search for the defect's structures."]}}